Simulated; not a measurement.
{"formula": "Sr3Mg2Cu2As4", "space_group": "P-3m1", "property": "point defect", "of": {"defect": "Li on Mg's site"}, "method": {"name": "r²SCAN supercell at one k-point, searched from several starting structures in PBEsol, corrected for its size, and set against HSE06's band edges", "program": "VASP 6.6.1, with our DFT code for the band edges and the permittivity, and pydefect 0.10.1 for the correction", "known_error": "Twenty-four acceptors' levels were 0.26 eV from measured ones on average, and mostly too deep; formation energies were 0.5 eV off for Schottky and Frenkel pairs, nearly all in halides, and a like calculation of neutral oxygen vacancies was 0.8 eV off."}, "notes": ["Charges from +1 to −1 were calculated, in a supercell of 77 atoms whose images lie 11.4 Å apart. There, at one mean-value k-point, away from Γ, VASP relaxed eight defect structures with PBEsol, and then, with r²SCAN, the best at each charge that the defect held. A relaxation stops, often at its first step in the second functional, once it is predicted to gain under 4 meV more in the first or 8 meV in the second, and that gain is counted. One that runs out of steps may have up to 50 meV left. The size correction (after Kumagai and Oba) uses a static permittivity of 15.8 to 16.1 by axis.", "Only the nearest neighbours are listed, so longer bonds may be left out."], "structure": {"cell": {"a": 4.317, "c": 15.979}, "sites": [["Sr", "1a", 0, 0, 0], ["Sr", "2c", 0, 0, 0.265], ["Mg", "2d", "1/3", "2/3", 0.4405], ["Cu", "2d", "1/3", "2/3", 0.867], ["As", "2d", "1/3", "2/3", 0.1325], ["As", "2d", "1/3", "2/3", 0.6113]], "relaxed_in": "r²SCAN", "starting_structure": "a calculated one from the Alexandria database"}, "values": {"host_band_gap_eV": 1.0, "stable_charges": [0, -1], "transition_levels": [{"charges": "0/-1", "above_valence_band_eV": 0.02, "below_conduction_band_eV": 0.98, "kind": "shallow acceptor"}], "formation_energy_with_fermi_level_at_valence_band_top_eV": {"0": -0.07, "-1": -0.06}, "formation_energy_with_fermi_level_in_mid_gap_eV": -0.56, "growth_for_these_energies": {"favours_the_defect": "most", "chemical_potentials_from_elements_at_0_K_eV": {"Li": -1.11, "Mg": -1.52}, "in_equilibrium_with": ["the phases into which the crystal would decompose, in its place", "solid SrMg₂As₂ from the Materials Project", "solid Li₂SrAs₂ from Alexandria"]}}, "ground_state": {"method": "r²SCAN", "program": "our DFT code", "energy_above_hull_meV_per_atom": 7, "magnetic_order": "none"}, "notes_on_the_results": {"notes": ["Aligned by the mean electrostatic potential, HSE06's valence-band top lies 0.31 eV below r²SCAN's, and its conduction-band bottom 0.11 eV above r²SCAN's, whose gap is 0.58 eV with the supercell's settings. Unless it is said below, a deep level stays put while those edges move, so its depth changes by that edge's shift.", "The level (0/−1) is shallow: no deeper state of its hole was found by a search that began in PBEsol, and a hydrogen-like model with a calculated band mass of 0.3 free-electron masses binds it by roughly 0.016 eV.", "At a charge of −1, it has 4 As at 2.60 to 2.84 Å and 3 Mg at 3.05 Å, where Mg had 4 As at 2.63 to 2.73 Å and 3 Mg at 3.14 Å.", "These energies put the crystal 7 meV per atom above its competing phases of other formulas, which is within the functional's error, so it is taken as level with them, which narrows the chemical potentials' range or fixes them.", "When neutral it costs about nothing, so it mixes freely with the host.", "The remaining notes are on the crystal's structure and ground state.", "At its size, the gap in r²SCAN is typically 20 to 40% too narrow, by our tests, and can be under half the real one."]}, "run_times": {"this_property": ["Our DFT code, r²SCAN single point (11 atoms, 54 k-points): 9 s on 4 vCPUs (AMD EPYC).", "Our DFT code, HSE06 single point with band energies, 2 runs (11 atoms, 98 k-points, bands at 1 k-point): 71 to 73 s each on 16 vCPUs (AMD EPYC).", "Our DFT code, r²SCAN single point with band energies (11 atoms, 98 k-points, bands at 4 k-points): 9 s on 4 vCPUs (AMD EPYC).", "Our DFT code, r²SCAN DFPT Γ-point phonons, permittivity and Born charges with their ground state (11 atoms, 98 k-points, 242-point k-mesh for the density and further k-points of its own for the field's response): 2.4 min on 16 vCPUs (AMD EPYC).", "pydefect, finite-size charge corrections, 7 runs: 2 to 3 s each on 4 vCPUs (AMD EPYC), summing to 20 s.", "Its runs, timed or not, include those on the perfect crystal, and any on an element, but not those behind its hull of competing phases."]}}